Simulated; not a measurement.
{"formula": "Ba2CrNbO6", "space_group": "P6_3/mmc", "property": "surface energy and band edges", "of": {"face": "(1 1 -2 2)", "termination": "O (out of BaO3), with half a plane of BaO at 0.68 Å, O at 0.82 Å, Nb at 1.04 Å, BaO2 (out of BaO3) at 1.41 Å, Cr at 1.69 Å, BaO3 at 2.06 Å, Cr at 2.43 Å, BaO3 at 2.72 Å, Nb at 3.08 Å, O at 3.30 Å, BaO at 3.43 Å, O at 3.57 Å, Nb at 3.79 Å, BaO3 at 4.15 Å and Cr at 4.44 Å beneath it as cut"}, "method": {"name": "r²SCAN+U (U = 1 eV on Cr) on a slab, with HSE06 for the band edges that are marked so", "program": "dft", "known_error": "Magnets with a gap are untested, and on ten faces of other crystals ionisation energies were on average 0.8 eV too low in r²SCAN and 0.4 eV off in HSE06, and up to 1.7 and 1.1 too low. No slab in those tests had a U."}, "notes": ["The slab was started in the crystal's magnetic order, and no other was tried at the face.", "The band edges are the crystal's own, and leave out the face's states in the gap.", "The moments are sizes, for each element's outermost atoms, however deep those lie. Each is within a sphere whose radius is about 0.4 of its atom's shortest bond, so a change in that bond at the face changes the value by that alone.", "The cut isn't flat, but goes round some atoms.", "The cut breaks 28.5 Ba–O (2.75 to 3.13 Å), 4.1 Cr–O (2.05 Å) and 3.1 Nb–O (2.06 Å) bonds per nm², for the two new faces together.", "With a U, the d or f electrons at a face may have several states, and no other was sought.", "The slab is bare and stoichiometric. A learned potential (PET-OMat) chose its cut and starting positions, from which r²SCAN+U relaxed it, with its middle held. A reconstruction may have been missed.", "The remaining notes are on the crystal's structure and ground state.", "In our tests on oxides, the gap in r²SCAN with a U missed measured ones by 0.5 eV on average, and was about as often too wide as too narrow.", "r²SCAN+U can choose the wrong magnetic order, or give one to a crystal that really has none."], "caution": "Some of these results are doubtful; see the notes after them.", "values": {"surface_energy_J_per_m2": 1.35, "ionisation_energy_eV": 4.68, "electron_affinity_eV": 2.53, "ionisation_energy_hse06_eV": 5.55, "electron_affinity_hse06_eV": 2.29, "gap_at_face_eV": 1.58, "filled_surface_states_above_valence_top_eV": 0.32, "empty_surface_states_below_conduction_bottom_eV": 0.25, "tensile_surface_stress_averaged_over_directions_N_per_m": 0.0, "outer_atoms_move_out_from_slab_middle_A": {"O": {"least": -0.33, "greatest": 0.0}}, "moment_within_spheres_of_topmost_atoms_μB": {"Cr": 2.25}, "their_moment_within_spheres_in_the_crystal_μB": {"Cr": 2.33}}, "structure": {"cell": {"a": 5.749, "c": 18.842}, "sites": [["Ba", "2a", 0, 0, 0], ["Ba", "2c", "1/3", "2/3", 0.25], ["Ba", "4f", "1/3", "2/3", 0.6409], ["Cr", "4e", 0, 0, 0.183], ["Nb", "4f", "1/3", "2/3", 0.0644], ["O", "6g", 0.5, 0, 0], ["O", "6h", 0.8496, 0.6992, 0.25], ["O", "12k", 0.1696, 0.3392, 0.1212]], "relaxed_in": "r²SCAN+U (U = 1 eV on Cr)", "starting_structure": "a calculated one from the Materials Project", "slab": {"atoms": 240, "thickness_A": 16.5, "surface_cell": {"a": 9.96, "b": 19.7, "gamma": 90.0}}}, "ground_state": {"method": "r²SCAN+U", "program": "dft", "energy_above_hull_meV_per_atom": 0, "magnetic_order": "antiferromagnetic"}, "notes_on_the_results": {"notes": ["Relaxing moves O atoms by up to 1.2 Å, so the values are of a face that has rearranged, and may no longer end as it was cut."]}, "run_times": {"this_property": ["The learned potential PET-OMat, first guess at the structure, which DFT may not use (80 atoms): 21 s on 4 vCPUs (AMD EPYC).", "The learned potential PET-OMat, screening and relaxations of candidate slabs, 9 runs: from 8 s (at most 96 atoms) to 7.4 min (at most 200 atoms, 4 faces) on 16 vCPUs, summing to 22 min.", "r²SCAN+U relaxation in a fixed cell, 6 runs (spin-polarised, cell with vacuum): from 4.6 min (160 atoms, 2 k-points, 8 steps) to 11 min (240 atoms, 2 k-points, 9 steps) on 16 vCPUs (AMD EPYC), summing to 44 min.", "r²SCAN+U relaxation in a fixed cell, 2 runs (240 atoms, spin-polarised, cell with vacuum): 3.9 min (3 k-points, 5 steps) and 13 min (8 k-points, 9 steps) on 32 vCPUs (AMD EPYC).", "r²SCAN+U single point, 21 runs (spin-polarised): from 27 s (80 atoms, 12 k-points) to 16 min (160 atoms, 12 k-points, cell with vacuum) on 16 vCPUs (AMD EPYC), summing to 2.0 h.", "r²SCAN+U single point, 5 runs (spin-polarised, cell with vacuum): from 8.2 min (240 atoms, 10 k-points) to 57 min (160 atoms, 60 k-points) on 32 vCPUs, summing to 2.6 h.", "r²SCAN+U single point with band energies, 3 runs (spin-polarised): from 21 s (80 atoms, 6 k-points, bands at 1 k-point) to 25 min (240 atoms, 8 k-points, bands at 13 k-points, cell with vacuum) on 16 vCPUs (AMD EPYC), summing to 26 min.", "r²SCAN+U single point with band energies, 3 runs (240 atoms, spin-polarised, cell with vacuum): from 13 min (6 k-points, bands at 9 k-points) to 18 min (10 k-points, bands at 13 k-points) on 32 vCPUs (AMD EPYC), summing to 48 min.", "HSE06 single point with band energies (80 atoms, 6 k-points, bands at 3 k-points, spin-polarised): 1.8 min on 32 vCPUs (AMD EPYC).", "HSE06 single point, 3 runs (160 atoms, 3 k-points, spin-polarised, cell with vacuum): 9.6 to 15 min each on 32 vCPUs (Intel Xeon), summing to 35 min.", "HSE06 single point (160 atoms, 2 k-points, spin-polarised, cell with vacuum): 19 min on 16 vCPUs (AMD EPYC).", "Together these used 200 vCPU-hours.", "These runs were for 7 cuts of its faces together."]}}